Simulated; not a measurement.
{"formula": "Y2Pt3AuAl4", "space_group": "P-4m2", "property": "plasma frequency and Fermi velocity", "method": {"name": "r²SCAN", "program": "The DFT code and BoltzTraP2 26.3.1", "known_error": "In our tests on 28 metals, its plasma frequencies missed the measured ones by 13% in the median and were mostly too high, most of all in the magnets Fe and FeSn, at 1.7 and 2.6 times the measured."}, "notes": ["BoltzTraP2 interpolated the bands from 720 irreducible k-points. The sums over the Fermi surface are at 300 K, without spin–orbit coupling. The plasma frequency is Drude's, unscreened. All electrons are taken to have one mean free path λ, which isn't calculated. Correlations that make electrons heavier are left out."], "structure": {"cell": {"a": 4.243, "c": 10.339}, "sites": [["Y", "2g", 0, 0.5, 0.2557], ["Pt", "1a", 0, 0, 0], ["Pt", "2g", 0, 0.5, 0.6326], ["Au", "1b", 0.5, 0.5, 0], ["Al", "1c", 0.5, 0.5, 0.5], ["Al", "1d", 0, 0, 0.5], ["Al", "2g", 0, 0.5, 0.8667]], "relaxed_in": "r²SCAN", "starting_structure": "a calculated one from the Alexandria database"}, "values": {"plasma_frequency_eV": 4.96, "rms_fermi_velocity_1e5_m_per_s": 5.6, "resistivity_times_mean_free_path_1e-16_ohm_m2": 12.0, "lowest_plasma_frequency_eV": 3.27, "highest_plasma_frequency_eV": 5.62, "resistivity_times_mean_free_path_along_best_axis_1e-16_ohm_m2": 9.46, "resistivity_times_mean_free_path_along_worst_axis_1e-16_ohm_m2": 25.4}, "ground_state": {"method": "r²SCAN", "program": "dft", "energy_above_hull_meV_per_atom": 37, "magnetic_order": "none"}, "notes_on_the_results": {"notes": ["The plasma frequency is 5.62 eV in the ab plane and 3.27 along c, with a root mean square of 4.96. On their own k-mesh, these sums have 0.56 states per eV and atom at the Fermi level.", "The resistivity times λ is 9.46 × 10⁻¹⁶ Ω m² in the ab plane and 25.4 along c, with a harmonic mean of 12.0."]}, "run_times": {"this_property": ["r²SCAN single point with band energies (10 atoms, 256 k-points, bands at 50 k-points): 21 s on 4 vCPUs (AMD EPYC).", "r²SCAN single point with band energies, 6 runs (10 atoms, 256 k-points): from 13 s (bands at 126 k-points) to 30 s (bands at 320 k-points) on 16 vCPUs (AMD EPYC), summing to 1.9 min.", "BoltzTraP2, band interpolation and Boltzmann transport, 4 runs (10 atoms): from 6 s (10 bands, 276 irreducible k-points) to 7 s (10 bands, 720 irreducible k-points) on 4 vCPUs (AMD EPYC), summing to 27 s.", "Together these used 34 vCPU-minutes."]}}